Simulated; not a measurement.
{"formula": "YCuSe2", "space_group": "C2/m", "property": "point defect", "of": {"defect": "N on Se's site", "site": ["Se", "4i", 0.3805, 0, 0.7058]}, "method": {"name": "r²SCAN supercell at one k-point, searched from several starting structures in PBEsol, corrected for its size, and set against HSE06's band edges", "program": "VASP 6.6.1, with our DFT code for the band edges and the permittivity, and pydefect 0.10.1 for the correction", "known_error": "Twenty-four acceptors' levels were 0.26 eV from measured ones on average, and mostly too deep; formation energies were 0.5 eV off for Schottky and Frenkel pairs, nearly all in halides, and a like calculation of neutral oxygen vacancies was 0.8 eV off."}, "notes": ["N₂ is taken as no richer than at 1000 K and 1 bar, and all else is at 0 K.", "Only the nearest neighbours are listed, so longer bonds may be left out.", "The remaining notes are on the crystal's structure and ground state.", "r²SCAN puts Cu's and Ag's filled d levels too high, so such a compound's gap is typically 0.6 to 1.1 eV too narrow, and can close."], "caution": "Some of these results are doubtful; see the notes after them.", "values": {"host_band_gap_eV": 1.97, "stable_charges": [0, -1], "transition_levels": [{"charges": "0/-1", "above_valence_band_eV": 0.04, "below_conduction_band_eV": 1.93, "kind": "shallow acceptor"}], "formation_energy_with_fermi_level_at_valence_band_top_eV": {"0": 3.03, "-1": 3.07}, "formation_energy_with_fermi_level_in_mid_gap_eV": 2.09, "growth_for_these_energies": {"favours_the_defect": "most", "chemical_potentials_from_elements_at_0_K_eV": {"N": -1.03, "Se": -0.48}, "in_equilibrium_with": ["elemental Cu", "N₂ gas at 1000 K and 1 bar", "solid Cu₃Se₂ from the Materials Project"]}}, "structure": {"cell": {"a": 14.556, "b": 4.07, "c": 7.088, "beta": 117.98}, "sites": [["Y", "4i", 0.2496, 0, 0.255], ["Cu", "4i", 0.0642, 0, 0.4056], ["Se", "4i", 0.1267, 0, 0.7954], ["Se", "4i", 0.3805, 0, 0.7058]], "relaxed_in": "r²SCAN", "starting_structure": "a guess, made by putting other elements into another crystal's structure, and relaxing or resizing it with learned potentials"}, "ground_state": {"method": "r²SCAN", "program": "our DFT code", "energy_above_hull_meV_per_atom": 3, "magnetic_order": "none"}, "notes_on_the_results": {"notes": ["Charges from +1 to −1 were calculated, in a supercell of 48 atoms whose images lie 9.6 Å apart. There, at one mean-value k-point, away from Γ, VASP relaxed ten defect structures with PBEsol, and then, with r²SCAN, the best at each charge that the defect held. A relaxation stops, often at its first step in the second functional, once it is predicted to gain under 4 meV more in the first or 8 meV in the second, and that gain is counted. One that runs out of steps may have up to 50 meV left. The size correction (after Kumagai and Oba) uses a static permittivity of 11.2 to 15.9 by axis. Of two sites it is on the one that is lowest at a charge of −1, by 0.18 eV in PBEsol. Its other charges were started only there, and on another site its levels may differ.", "Aligned by the mean electrostatic potential, HSE06's valence-band top lies 0.46 eV below r²SCAN's, and its conduction-band bottom 0.09 eV above r²SCAN's, whose gap is 1.42 eV with the supercell's settings. Unless it is said below, a deep level stays put while those edges move, so its depth changes by that edge's shift.", "The level (0/−1) is shallow: no deeper state of its hole was found by a search that began in PBEsol, and a hydrogen-like model with a calculated band mass of 0.57 free-electron masses binds it by roughly 0.039 eV.", "At a charge of −1, it has 2 Cu at 2.02 Å and 3 Y at 2.30 to 2.35 Å, where Se had 2 Cu at 2.45 Å and 3 Y at 2.85 to 2.88 Å, and lies 0.6 Å off the site, and 2 Cu atoms have moved 0.7 to 0.8 Å towards the defect's site.", "These energies put the crystal 3 meV per atom above its competing phases of other formulas, which is within the functional's error, so it is taken as level with them, which narrows the chemical potentials' range or fixes them.", "With the Fermi level at the valence-band top, the formation energy is 5.74 eV at a charge of +1. By these runs that charge is never stable, and in a larger cell the defect may not keep it."]}, "run_times": {"this_property": ["Our DFT code, r²SCAN single point (8 atoms, 48 k-points): 8 s on 4 vCPUs (Intel Xeon).", "Our DFT code, HSE06 single point with band energies (8 atoms, 108 k-points, bands at 2 k-points): 66 s on 16 vCPUs (AMD EPYC).", "Our DFT code, r²SCAN single point with band energies (8 atoms, 108 k-points, bands at 4 k-points): 11 s on 4 vCPUs (Intel Xeon).", "Our DFT code, r²SCAN DFPT Γ-point phonons, permittivity and Born charges with their ground state (8 atoms, 135 k-points, further k-points of its own for the field's response): 59 s on 16 vCPUs (AMD EPYC).", "pydefect, finite-size charge corrections, 9 runs: 2 to 3 s each on 4 vCPUs, summing to 20 s.", "Its runs, timed or not, include those on the perfect crystal, and any on an element, but not those behind its hull of competing phases."]}}